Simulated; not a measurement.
{"formula": "Na2AcIrH8", "space_group": "P-3m1", "property": "relaxed structure and formation energy", "method": {"name": "r²SCAN", "program": "dft", "known_error": "On compounds other than oxides and halides in our tests, it missed measured formation enthalpies by 0.06 eV per atom and volumes by 1.6% on average."}, "notes": ["A learned potential took the relaxation's first steps, and DFT finished it. No distortion of lower symmetry was looked for, except any that an order of spins or orbitals brings, so the crystal may be unstable against one.", "The values with spin–orbit coupling rest on a further run, with no atom moved. All the others leave it out.", "The hull is built from a list of measured and predicted phases of these elements, in the same method. Most of those were relaxed by a learned potential and then loosely by DFT, which in a few left the potential's cell as it was.", "In our tests the cohesive energies of 22 transition metals missed by 0.4 eV per atom on average, and a compound carries its elements' errors in proportion.", "The formation energy leaves out zero-point energy, which matters with so much hydrogen.", "A label such as H1 counts that element's sites, in the structure's order.", "The formation energy is relative to bcc Na, fcc Ac, fcc Ir and H₂ molecules.", "Our list of phases has no other structure of this formula, so none was compared.", "Actinium has no stable isotope, so this crystal is radioactive.", "The gap in r²SCAN is typically 20 to 30% too narrow, by our tests."], "structure": {"cell": {"a": 4.902, "c": 6.625}, "sites": [["Na", "2d", "1/3", "2/3", 0.3785], ["Ac", "1a", 0, 0, 0], ["Ir", "1b", 0, 0, 0.5], ["H", "2d", "1/3", "2/3", 0.0344], ["H", "6i", 0.1569, 0.8431, 0.651]], "relaxed_in": "r²SCAN", "before_relaxation": {"source": "a calculated one from the Alexandria database", "space_group": "P-3m1", "cell": {"a": 4.891, "c": 6.592}, "sites": [["Na", "2d", "1/3", "2/3", 0.3729], ["Ac", "1a", 0, 0, 0], ["Ir", "1b", 0, 0, 0.5], ["H", "2d", "1/3", "2/3", 0.0278], ["H", "6i", 0.1587, 0.8413, 0.6536]]}}, "values": {"formation_energy_eV_per_atom": -0.523, "energy_above_hull_meV_per_atom": 31, "cohesive_energy_eV_per_atom": 3.15, "band_gap_eV": 2.75, "gap_is_direct": false, "least_direct_gap_eV": 3.29, "density_g_per_cm3": 5.7, "volume_Å3_per_atom": 11.49, "magnetic_order": "none", "formation_energy_with_spin_orbit_eV_per_atom": -0.522, "band_gap_with_spin_orbit_eV": 2.77, "least_direct_gap_with_spin_orbit_eV": 3.18, "dimensions_of_bonding": 3, "is_polar": false, "nearest_neighbours_Å": {"Ir–H": 1.67, "Na–H": 2.28, "Ac–H": 2.67}, "neighbours": {"Na": "10 H (1 at 2.28, 3 at 2.35 and 6 at 2.46 Å)", "Ac": "12 H (6 at 2.67 and 6 at 2.84 Å) [distorted AcH₁₂ icosahedron]", "Ir": "6 H at 1.67 Å [IrH₆ octahedron]", "H1": "1 Na at 2.28 Å and 3 Ac at 2.84 Å", "H2": "1 Ir at 1.67 Å, 3 Na (1 at 2.35 and 2 at 2.46 Å) and 1 Ac at 2.67 Å"}, "shortest_distances_of_other_pairs_Å": {"Na–Ir": 2.94, "Na–Na": 3.26, "Ac–Ir": 3.31, "Na–Ac": 3.78}, "lowest_mixture_of_other_formulas": [{"formula": "Na3IrH6", "space_group": "Pnma", "share_of_atoms": 0.556, "formation_energy_eV_per_atom": -0.468, "structure_is_from": "the Materials Project"}, {"formula": "AcH3", "space_group": "Fm-3m", "share_of_atoms": 0.222, "formation_energy_eV_per_atom": -0.675, "structure_is_from": "the Materials Project"}, {"formula": "AcIrH6", "space_group": "R-3m", "share_of_atoms": 0.222, "formation_energy_eV_per_atom": -0.647, "structure_is_from": "Alexandria"}], "energy_above_that_mixture_meV_per_atom": 31}, "notes_on_the_results": {"notes": ["Through its 10 H, Na shares faces with 3 Na, 3 Ac and 3 Ir, and corners with 6 Na and 3 Ac. Through its 12 H, Ac shares faces with 6 Na and 2 Ir, edges with 6 Ac, and corners with 6 Na. Through its 6 H, Ir shares faces with 6 Na and 2 Ac.", "No moments survive from a start with parallel spins.", "The band gap is indirect, from A to M. The least direct gap lies at A."]}, "run_times": {"relaxation_and_ground_state": ["The learned potential PET-MAD, first guess at the structure, which DFT may not use (12 atoms): 11 s on 4 vCPUs (Intel Xeon).", "r²SCAN single point, 3 runs (12 atoms): from 4 s (48 k-points) to 13 s (100 k-points, spin-polarised) on 4 vCPUs (Intel Xeon), summing to 27 s.", "r²SCAN relaxation (12 atoms, 100 k-points, 6 steps): 37 s on 4 vCPUs (Intel Xeon).", "r²SCAN single point with band energies, 2 runs (12 atoms, 100 k-points): 8 s (bands at 29 k-points) and 13 s (bands at 84 k-points) on 4 vCPUs (Intel Xeon).", "r²SCAN+SOC single point with band energies (12 atoms, 48 k-points, bands at 9 k-points): 23 s on 4 vCPUs (Intel Xeon).", "Together these used 7.9 vCPU-minutes."]}}